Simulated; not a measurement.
{"what": "The least recoil energy that knocks AlF off a surface, as in sputtering and in the ion step of plasma atomic layer etching", "surface": "bare Al(111), then modified (added F: 12 in the cell, or 14.5 per nm²)", "kick": "It's given to the group AlF, led by its Al, with ligands that it shared with its neighbours, along the outward normal. All its atoms get the same velocity, whereas a real collision usually hits one. Of a recoil of the Al alone, only 59% would be the motion of the group as a whole, so its threshold could be quite different.", "series": "Other records change the material, its ending, the modifier, its coverage, the kicked atoms or the angle.", "method": "Born–Oppenheimer molecular dynamics in plane-wave PAW DFT, with r²SCAN in VASP, a cutoff of 400 eV and no dipole correction. It has a shifted 2×2 mesh, Gaussian smearing of 0.2 eV, whose free energy it follows, and the PAW files Al and F.", "search": "The kicked atoms are given one common velocity, and the rest start still, at 0 K. Velocity Verlet moves them on VASP's forces, with no thermostat and a time step that keeps each move under about 0.1 Å. As bonds stretch, the electrons are solved again from spin-polarised starts, and a lower state is taken. A trial near the threshold then goes back to about where that state became the lower. The energy that it still gains is added to the outward motion of the kicked atoms and their ligands. A trial ends once the leading atom has turned back, or has come clear, with whatever it carries, by 2.5 Å more than the covalent radii's sum and at least 4 Å, or by 0.8 Å less once it's over the whole slab and pulled by under 0.2 eV/Å. One that does neither in 1.6 ps or 700 steps, or that nears the slab's next image, counts as not leaving. One that is clear counts as leaving if it has energy to spare. That is its kinetic energy along the normal, less the binding that remains and the numerical drift of the total energy, of which a hot molecule, or one with atoms that weren't kicked, is charged only its rise's share. The binding comes from the slab and the fragment calculated apart, each neutral and as it stands. Kicks are tried until one that takes it off and one that doesn't lie within 6%. That assumes that a stronger kick never does less, which can fail where the atom runs into others or can take them with it. Where that seemed likely, a weaker kick was tried too.", "limits": "This is one site and one direction, and counts only the first flight. What leaves is taken to be neutral, and the electrons stay in their lowest state that was found. Their total spin is free to change, which a real flight may be too quick for, and would then cost more. There are no vibrations, which would spread the threshold, and no spin–orbit coupling, which would lower it for a heavy open-shell atom. It isn't the ion energy at which sputtering begins, since an ion passes on only part of its energy, and that has to be turned outwards.", "check_against_measurements": "Three thresholds in r²SCAN were checked against electron-beam damage. A threshold's largest part is the energy to free an atom, which was checked by 24 elements' cohesive energies, without zero-point or spin–orbit terms. In r²SCAN those are a mean of 0.36 eV (6%) off, and the differences between elements 0.51 eV (25%), of which 94% have the right sign. The three thresholds meet the marks that were set beforehand, but those differences miss theirs, of 20%, so a comparison between elemental solids is rough. Al's own cohesive energy is 3.61 eV, 6.5% over the measured one (Kittel, 2005). Its bonds to other elements weren't checked.", "slab": "Al₆₀F₁₂, over 83 Å². The slab was cut from the bulk crystal, with 5 atomic layers. The lowest 2 are held at the bulk's places. The modified layer is the lowest, in r²SCAN+rVV10 in our DFT code, of those that learned potentials proposed after 18,202 trial structures. A plasma leaves a layer that is less ordered, and often thicker. Its lattice is r²SCAN+rVV10's, from our DFT code. Its free atoms were relaxed in r²SCAN in VASP, to a largest force of 0.03 eV/Å.", "threshold_in_r²SCAN": {"eV": 14.5, "between_eV": [14.23, 14.83], "found": "as the middle of those two kicks, to within 2.1%", "the_Al_leaves_just_above_it_as": "AlF₃"}, "the_kicked_atoms": {"about": "In r²SCAN, before the kick. Bonds are judged by distance, up to 1.25 times the covalent radii's sum, but none is counted between a compound's cations, and only one for an H on a non-metal. Bader's charges scatter by about 0.1 e between like atoms.", "kicked_mass_Da": 46.0, "depth_of_the_Al_under_the_highest_atom_Å": 2.06, "bonds_to_the_rest_Å": {"Al–Al": [2.81, 2.83], "Al–F": [1.8, 1.81, 1.82, 1.83, 1.83], "F–Al": [1.9]}, "bonds_within_the_group_Å": {"Al–F": [1.79]}, "in_the_way": "Going straight, a kicked Al would pass 1.44 Å from F 69. They're 1.80 Å apart at rest, and their covalent radii sum to 1.78. That atom is carried off too.", "Bader_charges_e": {"the_kicked_Al": 2.55, "the_whole_group": 1.7, "mean_of_the_atoms_that_hold_it": {"Al": 2.53, "F": -0.88}}}, "frozen_removal_energy": {"about": "The energy to take the kicked atoms far away with every atom frozen, theirs and the slab's, as single points on the r²SCAN structure. The slab and the free atoms are each neutral, and each the lowest that a few starting spins led to. The other methods start from r²SCAN's electronic states, and only rVV10 has long-range dispersion. Nothing relaxes, so it's more than a desorption energy.", "eV": {"r²SCAN": 9.95, "r²SCAN+rVV10": 10.17, "PBEsol": 9.24, "RPBE": 7.66}, "the_methods": "agree that it costs energy", "spread_eV": 2.51, "spread_%_of_r²SCAN's": 25.2, "moments_in_r²SCAN_μB": {"free AlF": 0, "the slab that is left": 0.0}}, "trials_in_r²SCAN": [{"kick_eV": 12.1, "outcome": "AlF₃ comes clear, but would fall back", "after_fs": 362, "steps_calculated": 142, "highest_rise_of_the_group's_centre_Å": 4.82, "kinetic_energy_along_the_normal_eV": 0.07, "binding_that_remains_eV": 0.05, "spare_eV": -0.06, "drift_of_the_total_energy_%_of_the_kick": 1.7}, {"kick_eV": 12.77, "outcome": "the Al turned back", "after_fs": 453, "steps_calculated": 177, "highest_rise_of_the_group's_centre_Å": 5.22, "drift_of_the_total_energy_%_of_the_kick": 2.6}, {"kick_eV": 14.23, "outcome": "the Al turned back", "after_fs": 503, "steps_calculated": 212, "highest_rise_of_the_group's_centre_Å": 5.88, "gained_by_changes_of_spin_state_eV": 0.1, "drift_of_the_total_energy_%_of_the_kick": -1.5}, {"kick_eV": 14.83, "outcome": "AlF₃ leaves", "after_fs": 183, "steps_calculated": 115, "highest_rise_of_the_group's_centre_Å": 5.74, "kinetic_energy_along_the_normal_eV": 2.2, "binding_that_remains_eV": 0.06, "spare_eV": 2.21, "gained_by_changes_of_spin_state_eV": 0.05, "drift_of_the_total_energy_%_of_the_kick": -0.9}, {"kick_eV": 15.45, "outcome": "AlF₃ leaves", "after_fs": 188, "steps_calculated": 113, "highest_rise_of_the_group's_centre_Å": 5.94, "kinetic_energy_along_the_normal_eV": 2.21, "binding_that_remains_eV": 0.13, "spare_eV": 2.01, "gained_by_changes_of_spin_state_eV": 0.07, "drift_of_the_total_energy_%_of_the_kick": 0.7}, {"kick_eV": 17.79, "outcome": "AlF leaves", "after_fs": 124, "steps_calculated": 125, "highest_rise_of_the_group's_centre_Å": 6.49, "kinetic_energy_along_the_normal_eV": 4.11, "binding_that_remains_eV": 0.07, "spare_eV": 3.97, "gained_by_changes_of_spin_state_eV": 0.07, "drift_of_the_total_energy_%_of_the_kick": 0.7}], "the_slowest_flight_that_left": {"about": "In r²SCAN, after the kick of 14.83 eV. The rise, the kinetic energy and the pull are along the normal, for the centre of mass of the kicked atoms with any ligands that hung on them, less any that have broken away. Their moment is that within the PAW spheres, which hold only part of it.", "columns": ["fs", "rise_Å", "kinetic_energy_eV", "the_cell's_potential_energy_eV", "pull_back_eV_per_Å", "moment_μB"], "rows": [[6.95, 0.53, 12.54, 2.14, 7.03, 0.0], [14.54, 1.04, 9.26, 4.04, 5.14, 0.0], [22.93, 1.53, 7.23, 5.09, 3.52, 0.0], [32.9, 2.05, 5.77, 5.63, 2.77, 0.18], [43.42, 2.54, 4.34, 5.85, 3.24, 0.19], [55.85, 3.01, 2.6, 6.43, 4.08, 0.12], [75.43, 3.53, 1.11, 6.91, 2.03, 0.0], [100.25, 4.03, 0.91, 7.52, 0.6, 0.0], [124.37, 4.51, 0.93, 7.91, 0.5, 0.0], [150.28, 5.02, 1.55, 8.44, -2.88, 0.0], [169.57, 5.52, 1.12, 8.55, 3.86, 0.0]], "hardest_pull_eV_per_Å": 7.13, "at_a_rise_of_Å": 0.62, "as_AlF₃_comes_clear": {"angle_from_the_normal_deg": 15, "kinetic_energy_of_its_sideways_motion_eV": 0.16, "kinetic_energy_of_its_rotation_and_vibration_eV": 2.13, "kinetic_energy_of_the_slab_eV": 1.85, "largest_move_of_an_atom_of_the_slab_Å": 2.32}}, "tests_of_the_method": {"The frozen removal energy in r²SCAN on a shifted 4×4 mesh": {"eV": 9.96, "difference_eV": 0.02, "difference_%": 0.2}}, "structure": {"about": "In Å, with atoms counted from 0.", "cell": [[9.77, 0.0, 0.0], [-4.885, 8.461, 0.0], [0.0, 0.0, 27.7]], "symbols": ["Al", "Al", "Al", "Al", "Al", "Al", "Al", "Al", "Al", "Al", "Al", "Al", "Al", "Al", "Al", "Al", "Al", "Al", "Al", "Al", "Al", "Al", "Al", "Al", "Al", "Al", "Al", "Al", "Al", "Al", "Al", "Al", "Al", "Al", "Al", "Al", "Al", "Al", "Al", "Al", "Al", "Al", "Al", "Al", "Al", "Al", "Al", "Al", "Al", "Al", "Al", "Al", "Al", "Al", "Al", "Al", "Al", "Al", "Al", "Al", "F", "F", "F", "F", "F", "F", "F", "F", "F", "F", "F", "F"], "positions": [[-1.628, 2.82, 2.0], [-1.628, 5.64, 2.0], [-4.071, 7.051, 2.0], [0.814, 1.41, 2.0], [0.814, 4.23, 2.0], [3.256, 0.0, 2.0], [3.256, 2.82, 2.0], [3.256, 5.64, 2.0], [0.814, 7.051, 2.0], [5.699, 1.41, 2.0], [5.699, 4.23, 2.0], [8.141, 0.0, 2.0], [-0.814, 1.41, 4.303], [-0.814, 4.23, 4.303], [-3.256, 5.64, 4.303], [1.628, 0.0, 4.303], [1.628, 2.82, 4.303], [-0.814, 7.051, 4.303], [4.071, 1.41, 4.303], [4.071, 4.23, 4.303], [1.628, 5.64, 4.303], [6.513, 0.0, 4.303], [6.513, 2.82, 4.303], [4.071, 7.051, 4.303], [-0.008, -0.01, 6.666], [-0.017, 2.776, 6.673], [-2.455, 4.202, 6.681], [-2.447, 7.017, 6.623], [2.419, 1.39, 6.671], [-0.014, 5.618, 6.65], [4.885, 0.0, 6.68], [4.888, 2.814, 6.681], [2.43, 4.201, 6.623], [2.444, 7.043, 6.668], [7.306, 1.39, 6.656], [4.886, 5.615, 6.685], [-4.05, 7.041, 8.999], [0.765, 1.402, 9.217], [-1.664, 2.81, 9.034], [-1.7, 5.61, 9.012], [3.204, -0.007, 8.985], [0.842, 4.169, 8.958], [0.783, 6.995, 8.975], [5.687, 1.421, 9.1], [3.28, 2.834, 9.0], [3.279, 5.635, 8.957], [8.111, 0.021, 9.015], [5.703, 4.221, 9.234], [-4.62, 2.865, 14.295], [1.676, -0.122, 11.506], [-0.705, 4.312, 11.15], [1.656, 5.651, 11.299], [-0.766, 7.008, 11.289], [1.774, 2.838, 11.389], [4.037, 4.347, 11.418], [6.533, -0.042, 11.255], [4.065, 1.3, 11.39], [5.588, 9.897, 14.347], [4.08, 7.072, 11.193], [7.818, 2.195, 13.747], [6.252, 9.588, 15.811], [4.445, 1.63, 13.247], [6.689, 3.63, 13.775], [-5.374, 4.107, 13.203], [8.943, 0.749, 13.708], [8.667, 3.172, 12.473], [-5.38, 3.181, 15.711], [6.968, 1.324, 12.41], [1.516, 0.161, 13.342], [6.49, 1.65, 14.834], [11.167, 2.645, 13.267], [4.247, 11.131, 14.871]], "held_atoms": [0, 1, 2, 3, 4, 5, 6, 7, 8, 9, 10, 11, 12, 13, 14, 15, 16, 17, 18, 19, 20, 21, 22, 23], "kicked_atoms": [59, 71], "direction_of_the_kick": [0, 0, 1], "moves_of_over_0.2_Å_by_the_end_of_the_trial_at_14.83_eV": {"Al 36": [0.02, 0.13, 0.16], "Al 38": [0.05, 0.05, 0.26], "Al 43": [0.0, 0.04, 0.43], "Al 44": [0.03, -0.02, 0.2], "Al 46": [0.04, 0.05, 0.22], "Al 48": [0.12, 0.16, 0.51], "Al 49": [-0.04, 0.19, 0.16], "Al 50": [0.03, 0.19, 0.29], "Al 53": [0.29, 0.06, 0.32], "Al 54": [0.68, -0.14, 0.18], "Al 55": [0.27, -0.08, 0.37], "Al 56": [0.11, -0.04, 0.56], "Al 57": [0.18, -0.11, 0.38], "Al 58": [0.09, -0.33, 0.05], "Al 59": [-0.78, -0.29, 5.77], "F 60": [0.9, -0.37, -0.35], "F 61": [0.38, -0.1, 0.48], "F 62": [-0.2, -1.11, 2.02], "F 63": [1.16, -0.06, 0.06], "F 64": [-0.71, 2.21, 6.39], "F 65": [-0.29, 0.87, 0.46], "F 66": [-0.65, 0.57, -0.77], "F 67": [0.72, -0.93, 0.5], "F 68": [-0.87, 0.19, 0.1], "F 69": [1.38, -0.56, 3.48], "F 70": [0.08, 0.09, 0.4], "F 71": [-3.57, -0.44, 5.69]}}, "run_times": ["r²SCAN relaxation in VASP (72 atoms): 813 s on 32 vCPUs (Intel Xeon).", "single point in VASP (r²SCAN), 9 runs (64 to 72 atoms): 153 to 1,145 s each on 32 vCPUs (AMD EPYC, Intel Xeon).", "single points of a free atom or molecule in VASP, in several spin states (r²SCAN), 6 runs (2 to 8 atoms): 46 to 207 s each on 16 vCPUs (AMD EPYC, Intel Xeon).", "a leg of a r²SCAN trajectory in VASP, 17 runs (72 atoms): 385 to 9,636 s each on 32 vCPUs (AMD EPYC, Intel Xeon).", "single points in VASP (r²SCAN, r²SCAN+rVV10, PBEsol, RPBE), 2 runs (70 to 72 atoms): 227 to 275 s each on 32 vCPUs (AMD EPYC).", "single points of a free atom or molecule in VASP, in several spin states (r²SCAN, r²SCAN+rVV10, PBEsol, RPBE) (2 atoms): 81 s on 16 vCPUs (Intel Xeon).", "r²SCAN single point in VASP, with Bader's charges by critic2 (72 atoms): 204 s on 32 vCPUs (Intel Xeon)."]}